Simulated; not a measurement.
{"formula": "Pd", "space_group": "Im-3m", "property": "Bader charges", "method": {"name": "r²SCAN, with Bader's analysis of the density", "program": "our DFT code", "known_error": "In our tests on over 100 crystals, our DFT code's and VASP's mean charges of an element differed by 0.01 e in the median, and by about 0.3 e at most, in perchlorates, where our DFT code's match a calculation with all the electrons."}, "notes": ["A Bader charge is not an oxidation state: in a salt it's usually smaller, and in an alloy it also counts how the atoms share the space.", "Our own script averages the atoms' charges, and gives any maximum of the density on a bond between two like atoms of a non-metal or metalloid to those atoms.", "Electrons between the atoms, as in an electride, count as an atom's unless the density has a maximum there."], "caution": "The crystal's structure or ground state is in some doubt; see the notes after the results.", "structure": {"cell": {"a": 3.11}, "sites": [["Pd", "2a", 0, 0, 0]], "relaxed_in": "r²SCAN", "starting_structure": "a calculated one from the Open Quantum Materials Database"}, "values": {"mean_charges_e": {"Pd": 0.0}, "mean_basin_volumes_Å3": {"Pd": 15.0}}, "ground_state": {"method": "r²SCAN", "program": "our DFT code", "energy_above_hull_meV_per_atom": 54, "magnetic_order": "none"}, "notes_on_the_results": {"notes": ["The remaining notes are on the crystal's structure and ground state.", "Another structure of this formula, a measured one (COD 9008478) in space group Fm-3m, lies 54 meV per atom below the crystal."]}, "run_times": {"this_property": ["Our DFT code, r²SCAN single point with Bader charges (1 atom, 25×25×25 k-mesh): 4 s on 4 vCPUs (AMD EPYC)."]}}